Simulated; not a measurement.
{"formula": "PuNiC2", "space_group": "Amm2", "property": "electric field gradients and quadrupole couplings", "method": {"name": "r²SCAN", "program": "our DFT code", "known_error": "In our tests on 74 crystals, none a known magnet or with a U, 83 quadrupole couplings lay typically 10% from the measured ones, but small ones can be far off, and in four salts with nearly degenerate d orbitals Fe's Mössbauer splittings were mostly 1.6 to 3 times too large."}, "notes": ["The gradients are for atoms at rest. Vzz is the tensor's principal value of largest size. A coupling is the size of eQVzz/h, for the isotope's tabulated quadrupole moment Q (Stone, IAEA, INDC(NDS)-0833, 2021).", "Spin–orbit coupling is left out, which can move the gradients at and beside Pu. In our tests it moved some heavy elements' by next to nothing, and Bi's in Bi₂Se₃ by over half.", "The gradient at Ni is less sure than the known error says. In our repeats of gradients over 0.3 × 10²¹ V/m² that passed our other checks, our DFT code's and VASP's sizes differed by over a quarter at 17 of 48 sites of Ni and 12 of 44 of Ir, against 4% of all others.", "The gradients are those of the magnetic state, whose order, uneven filling of the orbitals or slight distortion can give a site a gradient or an asymmetry that the structure's symmetry forbids. Where it makes a site's atoms differ, the largest is given. An NQR line leaves out the hyperfine field of that order, which would split it.", "The remaining notes are on the crystal's structure and ground state.", "A partly filled 5f shell has several states in r²SCAN, and a calculation can end in one that is up to 0.1 eV per atom above the lowest, with another gap and another ranking of the magnetic orders. In our tests, r²SCAN's volumes for metals with moments on plutonium ran from 6% too small to 10% too large.", "The ground state's moments on plutonium are the spins alone, without the orbital moments that spin–orbit coupling brings. The real moments on plutonium, and their order, may be quite different, and in many such metals they vanish.", "DFT can miss strong correlation in the 5f bands of plutonium, so the real states at the Fermi level may be quite different.", "r²SCAN can give a metal moments that are too large, or that the real one lacks, and can choose the wrong order."], "caution": "Some of these results are doubtful; see the notes after them.", "structure": {"cell": {"a": 3.747, "b": 4.53, "c": 5.982}, "sites": [["Pu", "2a", 0, 0, 0], ["Ni", "2b", 0.5, 0, 0.3908], ["C", "4e", 0.5, 0.1518, 0.6996]], "relaxed_in": "r²SCAN", "starting_structure": "a calculated one from the Materials Project"}, "values": {"sites": {"Pu": {"Vzz_1e21_V_per_m2": null}, "Ni": {"Vzz_1e21_V_per_m2": 2.09, "asymmetry": 0.24, "Vzz_axis": "along a", "isotope": "61Ni", "quadrupole_coupling_size_MHz": 8.18, "highest_NQR_line_MHz": 4.13}, "C": {"Vzz_1e21_V_per_m2": -2.63, "asymmetry": 0.26}}}, "ground_state": {"method": "r²SCAN", "program": "our DFT code", "energy_above_hull_meV_per_atom": 0, "magnetic_order": "antiferromagnetic"}, "notes_on_the_results": {"notes": ["In 10²¹ V/m², Vzz comes out as +23.3 (asymmetry 0.34) at Pu. That isn't given as a value, since the f shell may be partly filled, and this calculation can't be relied on for which of its orbitals are filled.", "By Löwdin's projections, Ni's d orbitals hold 8.67 electrons, and dxy + dx²−y² − (dxz + dyz)/2 − dz² is −0.32, with z along the axis of Vzz. These counts move charge from anions to cations, so they compare only between sites with like neighbours, and to about 0.03 electron. A positive imbalance makes Vzz more positive, but uneven p orbitals, which aren't counted, often outweigh it.", "At C, a coarser mesh of k-points may change the gradient by up to a quarter, or by 0.04 × 10²¹ V/m² where it is small.", "The remaining notes are on the crystal's structure and ground state.", "Spin–orbit coupling takes the ground state's density of states at the Fermi level from 0.46 to 0.66 per eV per atom. So large a change may come from a sharp peak, and is then unreliable."]}, "run_times": {"this_property": ["Our DFT code, r²SCAN single point with electric field gradients, 2 runs (8 atoms, spin-polarised): 68 s (2,016 k-points) and 2.1 min (3,888 k-points) on 16 vCPUs (AMD EPYC).", "Our DFT code, r²SCAN single point (8 atoms, 980 k-points, spin-polarised): 42 s on 16 vCPUs (AMD EPYC).", "Together these used 62 vCPU-minutes."]}}